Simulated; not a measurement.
{"title": "Further dissociation, on bare Mo(110): first Ti(NMe₂)₄ dissociates at its bond to NMe₂; and in this step the fragment gives NMe₂ to the face", "sort": "further dissociation", "process": "Steps of this sort occur in chemical vapour and atomic layer deposition. These molecules and this surface are one of many combinations that were calculated for comparison, and need not be a working process.", "equation": "Ti(NMe₂)₃* → Ti(NMe₂)₂* + NMe₂*", "notation": "A star marks what is bound to the surface. NMe₂ is dimethylamido.", "surface": "bare Mo(110), carrying the product of Ti(NMe₂)₄ → Ti(NMe₂)₃* + NMe₂*. Its Ti atom is bonded to four Mo of the face's own", "molecules": ["Ti(NMe₂)₄, tetrakis(dimethylamido)titanium (TDMAT)"], "series": [{"series": "on several surfaces: first Ti(NMe₂)₄ dissociates at its bond to NMe₂; and in this step the fragment gives NMe₂ to the face", "what_changes": "the surface", "here": "bare Mo(110)"}, {"series": "on bare Mo(110): first TiL₄ dissociates at its bond to L; and in this step the fragment gives L to the face", "what_changes": "the ligand L", "here": "NMe₂"}, {"series": "on bare Mo(110): Ti(NMe₂)₄ loses one NMe₂ after another, the first as it arrives from the gas", "what_changes": "the number of ligands already lost", "here": 1}], "method": {"slab": "The slab was cut from the bulk crystal, with 4 atomic layers. The lowest 2 are held at the bulk's places. The cell has r²SCAN+rVV10's own lattice constants. For this record DFT relaxed all but the 32 held atoms of the slab's 101 (Mo₆₄TiC₈H₂₄N₄), in a periodic cell of 10.89 by 10.89 Å at 109° (1.12 nm²) that is 25 Å high.", "dft": "Plane-wave PAW DFT in our DFT code, with a cutoff of 510 eV (around which the plane waves fade out), a 3×3 mesh of k-points centred on Γ, Gaussian smearing of 0.2 eV and a dipole correction. Structures were converged on r²SCAN+rVV10's own forces, to 0.03 eV/Å unless a doubt says otherwise, by our optimiser, in which a learned potential only chooses the next point. Each energy is then a single point with a search for lower electronic states, magnetic ones included. The values in rev-vdW-DF2 and RPBE are such single points on r²SCAN+rVV10's structures, and not those methods' own minima or saddles. RPBE has no dispersion term, so can put a state that dispersion binds, as it does a large adsorbed molecule, far too high.", "search": "Paths were searched with the potential PET-MAD (PET-MAD-S 1.6, learned from r²SCAN without spin), with D3(BJ) added. From 9 choices of reacting atoms it relaxed 196 poses with the bonds half made, tried to climb from 32 of them to saddles, and drove the bonds from 20 other starts, and found 16 paths, repeats included. The choices were of these sorts: towards a Mo atom bonded to ten Mo, one N and one Ti; towards a Mo atom bonded to ten Mo; towards a Mo atom bonded to ten Mo and one Ti. A second learned potential made 152 further searches for saddles. 5 of the lowest paths were then tried in DFT. The record gives one that runs downhill from the gas if there is one, and otherwise the lowest, preferring those without side reactions. Each saddle has a negative curvature in DFT, and was followed down on both sides. A lower path, or another reaction altogether, may exist. For the product, DFT also began from a like step's form, with this step's elements put in and relaxed on a learned potential.", "zero_point_terms": "They are harmonic, from the vibrations of 19 atoms at and around the reacting bonds, with all the others held. Each is for r²SCAN+rVV10's own states, and needn't suit a method whose value is between others.", "warnings": "The optimiser's points go through the program's interface for dynamics, which can warn of a trajectory's energy whenever the search jumps to an unrelated structure. A real change of electronic state at a given structure shows against its single point, and is then listed as a doubt."}, "known_errors": ["This sort of step hasn't been checked against measurements. Where 17 of our saddles' energies from the gas were set against experiments, mostly for small molecules on silicon and metals, r²SCAN+rVV10 was off by 0.38 eV on average (70% of their mean size), and too low in 16. On the same structures the error was 0.30 eV (55%) in rev-vdW-DF2, 0.28 eV (51%) in RPBE.", "In 97 random steps of this kind, searched with one potential, a second search with twice the tries found a path more than 0.1 eV lower, or one with no barrier, in 16, where barriers averaged 0.9 eV. Three slower ones hadn't ended, and neither search can find a mechanism that wasn't among its routes.", "On our structures, mostly of non-metals, VASP's single points repeated 133 of r²SCAN+rVV10's barriers to 0.008 eV on average (1% of their mean size), and 159 reaction energies to 0.012 eV (1%). A finer k-mesh moved such values by under 0.01 eV on average (under 1%), and by 0.17 eV at most.", "Energies are electronic ones, extrapolated to no smearing, with no zero-point, thermal or entropy terms and no spin–orbit coupling. They hold for this slab and coverage, and the slab's size wasn't varied for this case."], "reacting_bonds": {"site_and_mechanism": "towards a Mo atom bonded to ten Mo", "bonds_to_break": ["Ti65–N85"], "pairs_that_the_search_drew_together": ["N85–Mo54"]}, "outcome": "One saddle was found on the path.", "values": [{"quantity": "barrier", "definition": "The energy of the saddle less that of the surface before the step.", "eV": {"r²SCAN+rVV10": 0.65, "rev-vdW-DF2": 0.63, "RPBE": 0.75}, "agreement": "The slab's 2 methods with dispersion span 0.02 eV, or 3% of r²SCAN+rVV10's value.", "zero_point_term_to_add_eV": {"r²SCAN+rVV10": -0.04}}, {"quantity": "reverse barrier", "definition": "The energy of the saddle less that of the path's end.", "eV": {"r²SCAN+rVV10": 0.24, "rev-vdW-DF2": 0.25, "RPBE": 0.35}, "agreement": "The slab's 2 methods with dispersion span 0.01 eV, or 4% of r²SCAN+rVV10's value.", "zero_point_term_to_add_eV": {"r²SCAN+rVV10": -0.02}}, {"quantity": "reaction energy", "definition": "The energy of the path's end less that of the surface before the step. It's negative where the step releases energy. The product is the minimum in which this path ends, and may not be the lowest.", "eV": {"r²SCAN+rVV10": 0.41, "rev-vdW-DF2": 0.38, "RPBE": 0.4}, "agreement": "The slab's 2 methods with dispersion agree on the sign, and span 0.03 eV, or 7% of r²SCAN+rVV10's value. RPBE, without dispersion, has the same sign as r²SCAN+rVV10.", "zero_point_term_to_add_eV": {"r²SCAN+rVV10": -0.02}}, {"quantity": "reaction energy to the lowest product found", "definition": "The same equation's energy, to the lowest product found, which DFT relaxed from a form that this or a like step had reached. This case's series take this value. In it Ti65 is bonded to N94, N85, Mo57, Mo62, Mo58 and Mo61; N76 is bonded to C77, C75, Mo49 and Mo61.", "eV": {"r²SCAN+rVV10": 0.0, "rev-vdW-DF2": -0.04, "RPBE": -0.1}, "agreement": "The slab's 2 methods with dispersion span 0.04 eV."}], "notes": ["No rate is given, since the barrier or the vibrations that were calculated don't support one."], "states": {"about": "All of these are r²SCAN+rVV10's, unless a key names another method. An atom's number is its place in the cell, and a bonded neighbour is any atom within about 1.3 times the sum of the covalent radii, which at a saddle can be a mere contact. Energies count from the surface before the step, with any arriving gas far away. An imaginary wavenumber is from DFT's curvature along a direction that the optimiser's model gave, so its size is a lower limit. Atoms' moments are Hirshfeld's. A d band's centre is taken from 10 eV below the Fermi level to 5 eV above. The dipole is the whole cell's, and is positive where its positive end is on top.", "in_order": [{"state": "the surface before the step", "is": "a minimum", "energy_eV": 0.0, "lengths_Å": {"Ti65–N85": 2.08, "N85–Mo54": 3.45}, "bonded_neighbours_Å": {"Mo54": "10 Mo at 2.64 to 3.19", "Ti65": "N94 1.91, N76 2.06, N85 2.08, C93 2.63, Mo57 2.72, Mo58 2.85, Mo62 2.86", "N85": "C84 1.47, C86 1.47, Ti65 2.08, Mo58 2.23"}, "bader_charges_e": {"Mo54": -0.05, "Ti65": 1.65, "N85": -1.22}, "work_function_eV": 3.03, "d_band_centres_from_the_fermi_level_eV": {"Mo54": -0.38, "Ti65": 0.91}, "dipole_e_Å": 1.11}, {"state": "the path's start", "is": "a minimum", "energy_eV": -0.02, "lengths_Å": {"Ti65–N85": 2.09, "N85–Mo54": 3.52}}, {"state": "the saddle", "is": "a saddle", "energy_eV": 0.65, "lengths_Å": {"Ti65–N85": 2.77, "N85–Mo54": 2.35}, "imaginary_wavenumber_per_cm": 38, "bonded_neighbours_Å": {"Mo54": "N85 2.35, 10 Mo at 2.67 to 3.27", "Ti65": "N94 1.92, N76 2.08, C86 2.56, Mo57 2.61, Mo58 2.84, Mo62 2.93", "N85": "C86 1.46, C84 1.47, Mo58 2.25, Mo54 2.35"}, "bader_charges_e": {"Mo54": 0.16, "Ti65": 1.51, "N85": -1.19}, "work_function_eV": 2.87, "dipole_e_Å": 1.21}, {"state": "the path's end", "is": "a minimum", "energy_eV": 0.41, "lengths_Å": {"Ti65–N85": 4.18, "N85–Mo54": 2.22}, "bonded_neighbours_Å": {"Mo54": "N85 2.22, 10 Mo at 2.67 to 3.28", "Ti65": "N94 1.92, N76 2.05, Mo57 2.65, Mo61 2.69, Mo62 2.87", "N85": "C86 1.47, C84 1.47, Mo54 2.22, Mo58 2.23"}, "bader_charges_e": {"Mo54": 0.23, "Ti65": 1.45, "N85": -1.17}, "moments_muB": {"cell": 0.43, "Mo54": 0.0, "Ti65": 0.37, "N85": 0.0}, "work_function_eV": 3.08, "dipole_e_Å": 1.08, "other_bonds_since_the_reactants": "Mo59–H89 and Mo61–Ti65 formed, and Mo58–Ti65 parted"}]}, "structures": {"about": "Positions in Å of the reacting groups and the atoms that hold them, with the vacuum along +z. The slab is periodic in its plane, so two bonded atoms may be printed a cell apart. The minima and saddles are r²SCAN+rVV10's.", "the path's start": "Mo54 -1.85 -2.56 12.57; Mo57 1.81 -5.13 12.60; Mo58 0.88 -2.58 12.75; Mo61 4.47 -5.13 12.59; Mo62 3.69 -2.54 12.71; Ti65 2.39 -3.76 14.89; N76 3.98 -2.44 14.94; C84 0.50 -1.22 15.59; N85 0.71 -2.53 14.98; C86 -0.22 -3.45 15.65; C93 2.53 -4.41 17.42; N94 2.68 -5.14 16.18", "the saddle": "Mo54 -1.76 -2.52 12.71; Mo57 1.81 -5.15 12.59; Mo58 0.91 -2.58 12.62; Mo61 4.48 -5.11 12.60; Mo62 3.62 -2.57 12.75; Ti65 2.07 -3.88 14.86; N76 3.59 -2.48 14.98; C84 -0.39 -1.19 15.29; N85 -0.27 -2.43 14.53; C86 -0.38 -3.51 15.51; C93 2.57 -4.68 17.39; N94 2.44 -5.30 16.09", "the path's end": "Mo54 -1.78 -2.50 12.68; Mo57 1.80 -5.15 12.57; Mo58 0.92 -2.63 12.73; Mo61 4.53 -5.13 12.58; Mo62 3.61 -2.54 12.72; Ti65 3.11 -4.47 14.77; N76 3.87 -2.58 14.95; C84 -0.50 -1.04 15.16; N85 -0.46 -2.32 14.46; C86 -0.60 -3.37 15.48; C93 3.28 -5.14 17.48; N94 3.04 -5.76 16.20"}, "run_times": ["search for the lowest product with the learned potential PET-MAD and D3(BJ), 2 runs (101 atoms): 461 to 614 s each on 16 vCPUs (AMD EPYC).", "first guesses at the step's saddles with the learned potential PET-MAD and D3(BJ), 2 runs (101 atoms): 498 to 519 s each on 16 vCPUs (AMD EPYC).", "relaxations with a learned potential, and not DFT, 2 runs (101 atoms): 31 to 73 s each on one shared H100.", "checks of the proposed structures with the learned potential PET-MAD and D3(BJ), 3 runs (101 atoms): 20 to 255 s each on 8 vCPUs (AMD EPYC, Intel Xeon).", "r²SCAN+rVV10 relaxation in our DFT code, with the learned potential PET-MAD choosing the steps, 12 runs (64 to 101 atoms): 136 to 695 s each on 16 vCPUs (AMD EPYC, AMD EPYC 9755, Intel Xeon).", "r²SCAN+rVV10 single point in our DFT code, with a search for lower electronic states, 15 runs (64 to 101 atoms): 494 to 2,703 s each on 16 vCPUs (AMD EPYC, AMD EPYC 9755, Intel Xeon, Intel Xeon 6975P-C).", "r²SCAN+rVV10 relaxation of a molecule in our DFT code, with the learned potential PET-MAD choosing the steps (37 atoms): 38 s on 16 vCPUs (AMD EPYC).", "r²SCAN+rVV10 single point of a molecule in our DFT code, with a search for lower electronic states (37 atoms): 40 s on 16 vCPUs (AMD EPYC).", "search for the step's paths with the learned potential PET-MAD and D3(BJ) (101 atoms): 4,478 s on 16 vCPUs (AMD EPYC).", "searches for saddles and their ends with a learned potential, and not DFT, 3 runs (101 atoms): 19 to 356 s each on one shared H100.", "turning groups about their bonds, with no energies: 3 s on 4 vCPUs (AMD EPYC).", "r²SCAN+rVV10 search for saddles and their ends in our DFT code, with the learned potential PET-MAD choosing the steps (101 atoms): 14,738 s on 16 vCPUs (AMD EPYC).", "rev-vdW-DF2 single point in our DFT code, with a search for lower electronic states, 2 runs (101 atoms): 482 to 704 s each on 16 vCPUs (AMD EPYC 9755, Intel Xeon).", "RPBE single point in our DFT code, with a search for lower electronic states, 2 runs (101 atoms): 444 to 742 s each on 16 vCPUs (AMD EPYC, AMD EPYC 9755).", "rev-vdW-DF2 single points on 2 structures in our DFT code, with a search for lower electronic states (101 atoms): 379 s on 32 vCPUs (AMD EPYC).", "RPBE single points on 2 structures in our DFT code, with a search for lower electronic states (101 atoms): 319 s on 32 vCPUs (AMD EPYC).", "r²SCAN+rVV10 force constants by finite differences in our DFT code, 3 runs (101 atoms): 3,529 to 7,232 s each on 16 vCPUs (AMD EPYC, Intel Xeon)."]}